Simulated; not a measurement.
{"formula": "Cu3Ga7Se12", "space_group": "Cm", "property": "electric field gradients and quadrupole couplings", "method": {"name": "r²SCAN", "program": "dft", "known_error": "In our tests on 74 crystals, 83 quadrupole couplings of various elements lay typically 10% from the measured ones, and within 25% four times in five, though small ones can be far off."}, "notes": ["The gradients are for atoms at rest. Vzz is the tensor's principal value of largest size. A coupling is the size of eQVzz/h, for the isotope's tabulated quadrupole moment Q (Stone, IAEA, INDC(NDS)-0833, 2021). A site's number counts its element's sites in the structure's order.", "The remaining notes are on the crystal's structure and ground state.", "r²SCAN puts Cu's and Ag's filled d levels too high, so such a compound's gap is typically 0.6 to 1.1 eV too narrow, and can close."], "caution": "Some of these results are doubtful; see the notes after them.", "structure": {"cell": {"a": 20.608, "b": 3.901, "c": 15.646, "beta": 124.74}, "sites": [["Cu", "2a", 0, 0, 0], ["Cu", "2a", 0.0026, 0, 0.258], ["Cu", "2a", 0.336, 0, 0.2593], ["Ga", "2a", 0.3256, 0, 0.7466], ["Ga", "2a", 0.3352, 0, 0.9888], ["Ga", "2a", 0.6622, 0, 0.4964], ["Ga", "2a", 0.6649, 0, 1.0006], ["Ga", "2a", 0.6736, 0, 0.2563], ["Ga", "2a", 0.9947, 0, 0.4927], ["Ga", "2a", 0.9982, 0, 0.7372], ["Se", "2a", 0.2457, 0, 0.8074], ["Se", "2a", 0.255, 0, 0.0669], ["Se", "2a", 0.2558, 0, 0.3232], ["Se", "2a", 0.2528, 0, 0.5575], ["Se", "2a", 0.5828, 0, 0.0636], ["Se", "2a", 0.5828, 0, 0.3099], ["Se", "2a", 0.5867, 0, 0.5698], ["Se", "2a", 0.5879, 0, 0.8115], ["Se", "2a", 0.9153, 0, 0.3094], ["Se", "2a", 0.915, 0, 0.558], ["Se", "2a", 0.9181, 0, 0.8111], ["Se", "2a", 0.9214, 0, 0.0689]], "relaxed_in": "r²SCAN", "starting_structure": "a calculated one from the Materials Project"}, "values": {"sites": {"Cu1": {"Vzz_1e21_V_per_m2": 1.53, "asymmetry": 0.83, "Vzz_axis": "at 42° to its shortest bond (to Se)", "isotope": "63Cu", "quadrupole_coupling_size_MHz": 8.12, "highest_NQR_line_MHz": 4.51}, "Cu2": {"Vzz_1e21_V_per_m2": 3.47, "asymmetry": 0.85, "Vzz_axis": "towards a neighbouring Se", "isotope": "63Cu", "quadrupole_coupling_size_MHz": 18.4, "highest_NQR_line_MHz": 10.3}, "Cu3": {"Vzz_1e21_V_per_m2": 5.14, "asymmetry": 0.17, "Vzz_axis": "towards a neighbouring Se", "isotope": "63Cu", "quadrupole_coupling_size_MHz": 27.4, "highest_NQR_line_MHz": 13.8}, "Ga1": {"Vzz_1e21_V_per_m2": -6.74, "asymmetry": 0.34, "isotope": "69Ga", "quadrupole_coupling_size_MHz": 27.9, "highest_NQR_line_MHz": 14.2}, "Ga2": {"Vzz_1e21_V_per_m2": 6.94, "asymmetry": 0.83, "isotope": "69Ga", "quadrupole_coupling_size_MHz": 28.7, "highest_NQR_line_MHz": 15.9}, "Ga3": {"Vzz_1e21_V_per_m2": -3.64, "asymmetry": 0.69, "isotope": "69Ga", "quadrupole_coupling_size_MHz": 15.0, "highest_NQR_line_MHz": 8.1}, "Ga4": {"Vzz_1e21_V_per_m2": -3.01, "asymmetry": 0.52, "isotope": "69Ga", "quadrupole_coupling_size_MHz": 12.5, "highest_NQR_line_MHz": 6.51}, "Ga5": {"Vzz_1e21_V_per_m2": -4.14, "asymmetry": 0.68, "isotope": "69Ga", "quadrupole_coupling_size_MHz": 17.1, "highest_NQR_line_MHz": 9.19}, "Ga6": {"Vzz_1e21_V_per_m2": -5.87, "asymmetry": 0.61, "isotope": "69Ga", "quadrupole_coupling_size_MHz": 24.3, "highest_NQR_line_MHz": 12.8}, "Ga7": {"Vzz_1e21_V_per_m2": -7.47, "asymmetry": 0.41, "isotope": "69Ga", "quadrupole_coupling_size_MHz": 30.9, "highest_NQR_line_MHz": 15.9}, "Se1": {"Vzz_1e21_V_per_m2": -36.9, "asymmetry": 0.42}, "Se2": {"Vzz_1e21_V_per_m2": -14.7, "asymmetry": 0.25}, "Se3": {"Vzz_1e21_V_per_m2": -23.7, "asymmetry": 0.75}, "Se4": {"Vzz_1e21_V_per_m2": -19.2, "asymmetry": 0.16}, "Se5": {"Vzz_1e21_V_per_m2": -19.1, "asymmetry": 0.87}, "Se6": {"Vzz_1e21_V_per_m2": -19.6, "asymmetry": 0.86}, "Se7": {"Vzz_1e21_V_per_m2": -19.2, "asymmetry": 0.46}, "Se8": {"Vzz_1e21_V_per_m2": -20.9, "asymmetry": 0.16}, "Se9": {"Vzz_1e21_V_per_m2": 20.8, "asymmetry": 0.23}, "Se10": {"Vzz_1e21_V_per_m2": -35.9, "asymmetry": 0.54}, "Se11": {"Vzz_1e21_V_per_m2": -12.9, "asymmetry": 0.06}, "Se12": {"Vzz_1e21_V_per_m2": -17.6, "asymmetry": 0.73}}}, "ground_state": {"method": "r²SCAN", "program": "dft", "energy_above_hull_meV_per_atom": 32, "magnetic_order": "none"}, "notes_on_the_results": {"notes": ["By Löwdin's projections, Cu1's d orbitals hold 9.83 electrons, and dxy + dx²−y² − (dxz + dyz)/2 − dz² is +0.01, with z along the axis of Vzz; Cu2's d orbitals hold 9.82 electrons, and dxy + dx²−y² − (dxz + dyz)/2 − dz² is +0.02, with z along the axis of Vzz; Cu3's d orbitals hold 9.81 electrons, and dxy + dx²−y² − (dxz + dyz)/2 − dz² is +0.01, with z along the axis of Vzz. These counts move charge from anions to cations, so they compare only between sites with like neighbours, and to about 0.03 electron. A positive imbalance makes Vzz more positive, but uneven p orbitals, which aren't counted, often outweigh it.", "At Ga1, Ga2, Ga3, Ga4, Ga5, Ga6, Ga7, Se1, Se2, Se3, Se4, Se5, Se6, Se7, Se8, Se9, Se10, Se11 and Se12, a coarser mesh of k-points may change the gradient by up to a quarter, or by 0.04 × 10²¹ V/m² where it is small.", "Where the asymmetry is near 1, Vzz's sign and axis say little."]}, "run_times": {"this_property": ["r²SCAN single point with electric field gradients, 2 runs (22 atoms): 89 s (225 k-points) and 2.0 min (400 k-points) on 16 vCPUs (AMD EPYC).", "r²SCAN single point (22 atoms, 225 k-points): 91 s on 16 vCPUs (AMD EPYC).", "Together these used 81 vCPU-minutes."]}}